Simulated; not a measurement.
{"film": "amorphous silicon oxycarbide with 9% C and no H", "guest": "Ir", "method": "Plane-wave PAW DFT in our DFT code, at Γ, in fixed periodic cells with one added atom of the guest. Many starts were proposed by a learned potential, and r²SCAN found every structure here, with a cutoff of 330 eV, coarse grids and a held total spin. Energies are single points at those structures, with a free spin and the program's search for lower electronic states, in r²SCAN, r²SCAN+rVV10 and PBEsol at 570 eV, and in HSE06 and DD-PBE0 at 510 eV. (The cutoffs are smooth, and the program's warnings quote their upper ends, 10% higher.) Another method may prefer another site, spin or path than r²SCAN's. DD-PBE0 is PBE0 with 1/ε∞ of exact exchange, here 0.39. A full shell with a wide gap was tested for a magnetic state only in r²SCAN. There is no spin–orbit coupling, and no thermal or zero-point term. A cell's highest filled and lowest empty Kohn–Sham levels are given where they lie at the guest, shifted for its images, which can put them outside the gap.", "cells": "The film is modelled by 5 periodic cells, with no surface, which were chosen from 12 for a low energy and a wide gap. Each was built from chosen groups, with no dangling bond, by Wooten, Winer and Weaire's bond switching on our own rough springs, at a chosen 2.3 g/cm³, so its chemistry is assumed, and a deposited film has more defects. The learned potential PET-MAD-S 1.6 then relaxed each, with or without a brief anneal, and kept whichever of 50 or more local disturbances lowered it, and r²SCAN+rVV10 relaxed it to zero stress. This record uses 3 of them.", "check_against_measurements": "We found no measured energy of solution or charge level to check these against. Ten ions' bonds in silica, two silicate glasses and As₂Se₃ were a mean of 3.7% from those in X-ray absorption, and mostly too long, which missed our mark of 3%. The measured ions have compensating charges nearby, which these lack, and six are in a glass of another composition.", "known_errors": "Cells scatter by a median 0.14 eV, and in 10 trials another seed's first search moved the stablest energy by a mean of 0.15 eV (each about 6% of a typical one), and at worst by 0.65 eV. In cells four times as large, 9 energies at charge +1 moved by a mean of 0.02 eV (about 1%), 16 at +2 by 0.10 eV (2%), and 10 at higher charges by 0.25 eV (5%), and at worst by 0.53 eV. About a tenth of charged sites have a potential that is centred away from the guest, and can be further off. VASP's r²SCAN, at the same structures, differed from 21 energies of solution by a mean of 0.04 eV (1.5%). A search twice as hard found a site over 0.1 eV lower for 16 of 81 charges, and ended that much higher for 3. Real films have rarer and deeper sites, and other defects, than a few small cells do, and their density may differ.", "film_alone": {"atoms_in_a_cell": {"Si": 42, "C": 10, "O": 64}, "density_g_per_cm3": 2.38, "r²SCAN_permittivity_at_Γ_as_a_median_of_three_cells": {"static": 4.67, "optical": 2.57}, "gap_at_Γ_eV": {"r²SCAN": 5.34, "r²SCAN+rVV10": 5.29, "PBEsol": 4.69, "HSE06": 6.15, "DD-PBE0": 8.11}}, "definitions": "An energy of solution is that of moving one atom from its own crystal (fcc Ir, relaxed in each semilocal method on a dense mesh), or from the vacuum, to the lowest site found in a cell. Any electrons go to or from the middle of that method's gap. A real contact sets another Fermi level, and each eV higher adds the charge × 1 eV, so a negative energy needn't mean that the metal dissolves. A charge is the whole cell's, and needn't be the guest's oxidation state. Its images are corrected by Kumagai and Oba's scheme. Charges from −1 to +3 were tried. A learned potential relaxed over 100 starts in a cell, in its voids and its bonds, and at each charge r²SCAN relaxed the lowest few and some others. The guest replaces no atom, so a slow reaction with the film could end lower. A charge has values only if r²SCAN leaves no loose electron, hole or spin in the film in at least half of the cells, though the film's own bonds may take up or give a pair of electrons. A level under 0 or over the gap lies in a band. Two of the film's atoms count as bonded up to 0.33 Å over their covalent radii's sum, unless both are Si, Ge, B or P and they share two or more N, O or C neighbours. A bond is listed as broken or made only if their distance also changes by over 0.5 Å, and a metal's contacts with metals, Si or Ge aren't listed.", "stablest_charge_at_mid-gap": {"r²SCAN": "0", "r²SCAN+rVV10": "0", "PBEsol": "+1", "HSE06": "0", "DD-PBE0": "0"}, "its_mean_energy_of_solution_eV": {"from_its_crystal": {"r²SCAN": 3.55, "r²SCAN+rVV10": 3.6, "PBEsol": 3.75}, "from_the_free_atom": {"r²SCAN": -3.55, "r²SCAN+rVV10": -3.97, "PBEsol": -4.62, "HSE06": -3.0, "DD-PBE0": -2.75}}, "references'_moments_μB": {"the_free_atom": 3.0}, "mean_charge_levels_over_the_valence_edge_eV": {"r²SCAN": {"+3/+2": 0.08, "+2/+1": 0.56, "+1/0": 2.45, "0/−1": 2.94}, "r²SCAN+rVV10": {"+3/+2": 0.08, "+2/+1": 0.54, "+1/0": 2.44, "0/−1": 2.94}, "PBEsol": {"+3/+2": 0.02, "+2/+1": 0.13, "+1/0": 2.44, "0/−1": 2.48}, "HSE06": {"+3/+2": 0.6, "+2/+1": 0.96, "+1/0": 3.02, "0/−1": 3.51}, "DD-PBE0": {"+3/+2": 1.52, "+2/+1": 2.03, "+1/0": 3.92, "0/−1": 4.72}}, "methods_agree_on": {"the_stablest_charge": false, "the_sign_from_its_crystal": true, "the_sign_from_the_free_atom": true}, "by_charge": {"−1": {"mean_from_its_crystal_eV": {"r²SCAN": 3.82, "r²SCAN+rVV10": 3.9, "PBEsol": 3.98}, "mean_from_the_free_atom_eV": {"r²SCAN": -3.28, "r²SCAN+rVV10": -3.67, "PBEsol": -4.39, "HSE06": -2.56, "DD-PBE0": -2.08}, "r²SCAN_lowest_sites": {"cell 1": {"from_its_crystal_eV": 4.04, "charge_correction_in_that_eV": 0.3, "film's_bonds_changed": {"broken": {"Si–C": 2, "Si–O": 1}, "made": {"Si–Si": 1, "Si–O": 1}}, "neighbours_Å": "O 2.02, C 2.15, Si 2.21, Si 2.23, O 2.56", "guest's_Bader_charge_e": -0.93, "cell's_moment_μB": 0, "highest_filled_level": {"over_the_film's_valence_edge_eV": 3.08, "share_on_the_guest": 0.4}, "lowest_empty_level": {"over_the_film's_valence_edge_eV": 5.63, "share_on_the_guest": 0.41}}, "cell 2": {"from_its_crystal_eV": 4.35, "charge_correction_in_that_eV": 0.33, "film's_bonds_changed": {"broken": {"Si–C": 2}}, "neighbours_Å": "Si 2.11, C 2.15, C 2.23, Si 2.32, O 2.34, Si 2.57", "guest's_Bader_charge_e": -1.14, "cell's_moment_μB": 0, "highest_filled_level": {"over_the_film's_valence_edge_eV": 2.77, "share_on_the_guest": 0.42}, "lowest_empty_level": {"over_the_film's_valence_edge_eV": 4.97, "share_on_the_guest": 0.3}}, "cell 3": {"charge_correction_in_that_eV": 0.36, "film's_bonds_changed": {"broken": {"Si–O": 4, "Si–C": 1}, "made": {"Si–O": 4}}, "neighbours_Å": "O 1.98, O 2.16, Si 2.23, Si 2.30", "guest's_Bader_charge_e": -0.69, "cell's_moment_μB": 0, "highest_filled_level": {"over_the_film's_valence_edge_eV": 2.8, "share_on_the_guest": 0.76}, "lowest_empty_level": {"over_the_film's_valence_edge_eV": 5.76, "share_on_the_guest": 0.4}, "atoms_within_3.6_Å_of_the_guest_xyz": "O 0.39 1.91 -0.33; O 0.04 -2.11 0.48; Si -1.89 0.30 -1.15; Si 1.14 -1.68 -1.08; O 1.97 -0.63 1.99; O 2.25 -0.56 -1.74; Si 0.51 2.37 -1.85; Si -1.43 -2.75 0.51; O -2.22 1.95 -1.31; O -0.06 1.46 -3.02; O -3.33 -0.11 -0.41; O -2.10 -2.57 -0.98; O -2.20 -2.08 1.75; C -1.88 -0.48 -3.02"}}}, "0": {"mean_from_its_crystal_eV": {"r²SCAN": 3.55, "r²SCAN+rVV10": 3.6, "PBEsol": 3.85}, "mean_from_the_free_atom_eV": {"r²SCAN": -3.55, "r²SCAN+rVV10": -3.97, "PBEsol": -4.53, "HSE06": -3.0, "DD-PBE0": -2.75}, "r²SCAN_lowest_sites": {"cell 1": {"from_its_crystal_eV": 3.56, "film's_bonds_changed": {"broken": {"Si–C": 2}}, "neighbours_Å": "C 2.06, Si 2.20, O 2.31, Si 2.36, O 2.50, C 2.73", "guest's_Bader_charge_e": -0.71, "cell's_moment_μB": 1.0, "guest's_Hirshfeld_moment_μB": 0.51, "highest_filled_level": {"over_the_film's_valence_edge_eV": 2.21, "share_on_the_guest": 0.39}, "lowest_empty_level": {"over_the_film's_valence_edge_eV": 3.53, "share_on_the_guest": 0.45}, "atoms_within_3.6_Å_of_the_guest_xyz": "C -1.74 0.95 0.55; Si 2.10 0.65 -0.09; O 2.03 -1.01 -0.45; Si 0.38 1.79 -1.49; O -1.01 -1.07 -2.02; Si -1.24 0.44 2.27; C 0.45 0.98 2.51; O -1.32 -1.22 2.20; O 2.06 1.69 -1.36; Si -1.60 2.74 0.33; Si -3.20 0.18 -0.19; O -0.23 1.30 -2.93; Si -0.23 -0.29 -3.23; O 0.62 -2.95 1.45; O -3.02 -1.44 -0.43; O 3.10 1.11 1.06; O 1.34 -0.68 -3.19; Si -2.34 -2.01 -1.79; Si 2.25 -2.52 -1.15"}, "cell 2": {"from_its_crystal_eV": 4.18, "film's_bonds_changed": {"broken": {"Si–C": 2}}, "neighbours_Å": "C 1.89, Si 2.26, Si 2.29", "guest's_Bader_charge_e": -0.93, "cell's_moment_μB": 1.0, "guest's_Hirshfeld_moment_μB": 0.43, "highest_filled_level": {"over_the_film's_valence_edge_eV": 1.73, "share_on_the_guest": 0.42}, "lowest_empty_level": {"over_the_film's_valence_edge_eV": 3.11, "share_on_the_guest": 0.42}}}}, "+1": {"mean_from_its_crystal_eV": {"r²SCAN": 3.77, "r²SCAN+rVV10": 3.81, "PBEsol": 3.75}, "mean_from_the_free_atom_eV": {"r²SCAN": -3.33, "r²SCAN+rVV10": -3.77, "PBEsol": -4.62, "HSE06": -2.95, "DD-PBE0": -2.61}, "r²SCAN_lowest_sites": {"cell 1": {"from_its_crystal_eV": 3.88, "charge_correction_in_that_eV": 0.31, "film's_bonds_changed": {"broken": {"Si–C": 2}}, "neighbours_Å": "C 2.05, Si 2.24, C 2.33, O 2.34, O 2.35, Si 2.47", "guest's_Bader_charge_e": -0.35, "cell's_moment_μB": 0, "highest_filled_level": {"over_the_film's_valence_edge_eV": -0.27, "share_on_the_guest": 0.47}, "lowest_empty_level": {"over_the_film's_valence_edge_eV": 2.64, "share_on_the_guest": 0.44}, "atoms_within_3.6_Å_of_the_guest_xyz": "C -1.77 0.96 0.39; Si 2.15 0.60 -0.23; C 0.40 0.92 2.11; O -0.93 -0.95 -1.93; O 2.05 -1.02 -0.54; Si 0.41 1.86 -1.58; Si -1.36 0.45 2.12; O -1.36 -1.21 2.07; O 2.07 1.68 -1.46; Si -1.63 2.76 0.16; O -0.22 1.31 -2.97; O 0.58 -2.93 1.30; Si -3.24 0.19 -0.35; Si -0.17 -0.28 -3.25; O -3.04 -1.43 -0.55; O 3.12 1.08 0.92; Si 0.50 2.79 2.02; O 1.38 -0.65 -3.21; Si -2.30 -1.97 -1.87; Si -0.80 -2.72 2.18"}, "cell 2": {"from_its_crystal_eV": 4.24, "charge_correction_in_that_eV": 0.27, "film's_bonds_changed": {"broken": {"Si–C": 3}, "made": {"Si–O": 2}}, "neighbours_Å": "C 2.10, Si 2.13, C 2.21, C 2.22, O 2.65", "guest's_Bader_charge_e": -0.32, "cell's_moment_μB": 0, "highest_filled_level": {"over_the_film's_valence_edge_eV": 1.06, "share_on_the_guest": 0.5}, "lowest_empty_level": {"over_the_film's_valence_edge_eV": 2.99, "share_on_the_guest": 0.41}}, "cell 3": {"charge_correction_in_that_eV": 0.3, "film's_bonds_changed": {"broken": {"Si–C": 2}, "made": {"Si–O": 1}}, "neighbours_Å": "C 2.02, C 2.11, Si 2.19, O 2.39", "guest's_Bader_charge_e": -0.33, "cell's_moment_μB": 0, "highest_filled_level": {"over_the_film's_valence_edge_eV": 0.33, "share_on_the_guest": 0.59}, "lowest_empty_level": {"over_the_film's_valence_edge_eV": 2.45, "share_on_the_guest": 0.49}, "atoms_within_3.6_Å_of_the_guest_xyz": "C 0.13 1.80 0.92; C -2.03 -0.45 0.35; Si 0.57 -0.95 1.89; O -1.24 1.40 -1.49; Si -2.25 0.04 -1.45; Si -1.15 2.50 -0.22; O -0.53 -2.44 1.63; O -1.53 -1.13 -2.41; Si -0.31 1.50 2.71; O 0.33 0.05 3.15; Si 1.85 2.49 0.83; Si -2.19 -2.14 1.08; O 2.76 1.81 -0.36; Si -2.84 0.87 1.52; O 1.95 -1.67 2.24; O -1.91 1.15 2.82"}}}, "+2": {"mean_from_its_crystal_eV": {"r²SCAN": 5.89, "r²SCAN+rVV10": 5.91, "PBEsol": 5.97}, "mean_from_the_free_atom_eV": {"r²SCAN": -1.22, "r²SCAN+rVV10": -1.66, "PBEsol": -2.41, "HSE06": -0.83, "DD-PBE0": -0.59}, "r²SCAN_lowest_sites": {"cell 1": {"from_its_crystal_eV": 6.4, "charge_correction_in_that_eV": 0.99, "film's_bonds_changed": {"broken": {"Si–C": 3, "Si–O": 1}, "made": {"Si–O": 1}}, "neighbours_Å": "C 1.73, Si 2.34, Si 2.36, O 2.45", "guest's_Bader_charge_e": -0.61, "cell's_moment_μB": 1.0, "guest's_Hirshfeld_moment_μB": 0.37, "highest_filled_level": {"over_the_film's_valence_edge_eV": 0.4, "share_on_the_guest": 0.38}, "lowest_empty_level": {"over_the_film's_valence_edge_eV": 1.61, "share_on_the_guest": 0.33}, "atoms_within_3.6_Å_of_the_guest_xyz": "C 0.99 -0.31 -1.39; Si -1.93 -0.67 -1.14; Si -0.11 2.16 -0.95; O 0.32 -2.01 1.36; O -3.00 0.25 -0.24; O 1.34 -0.16 2.78; O -2.21 -2.19 -0.66; O 2.77 1.23 0.99; O -1.94 2.29 1.24; Si 0.30 -1.43 2.94; O 1.06 2.35 -2.05; O 0.18 3.30 0.20; Si 2.73 -0.09 1.91; Si 1.75 -2.72 0.87; Si 1.02 -1.19 -3.03; C -1.89 2.41 -1.52; O 2.85 -1.54 1.13; Si -2.89 1.86 -0.04; O -1.22 -0.96 3.08; O 0.08 -2.44 -2.63"}, "cell 2": {"from_its_crystal_eV": 5.99, "charge_correction_in_that_eV": 1.12, "film's_bonds_changed": {"broken": {"Si–C": 3}, "made": {"Si–O": 2}}, "neighbours_Å": "C 2.00, C 2.15, C 2.15, Si 2.17", "guest's_Bader_charge_e": -0.14, "cell's_moment_μB": 1.0, "guest's_Hirshfeld_moment_μB": 0.49, "highest_filled_level": {"over_the_film's_valence_edge_eV": -0.26, "share_on_the_guest": 0.34}, "lowest_empty_level": {"over_the_film's_valence_edge_eV": 0.59, "share_on_the_guest": 0.44}, "atoms_within_3.6_Å_of_the_guest_xyz": "C -1.88 -0.50 -0.49; C 0.03 1.99 0.81; C 1.12 -1.80 -0.40; Si -0.13 -0.59 2.09; O -0.15 -0.81 -2.75; O 2.86 0.48 -0.27; Si -1.67 -0.33 -2.38; O 1.25 0.21 2.80; Si 2.85 -1.16 -0.19; Si 0.61 -2.15 -2.16; Si 0.60 -3.02 0.89; O 0.74 -2.02 2.41; Si -1.82 2.54 0.96; Si 0.86 1.91 2.52; O 1.72 2.33 -1.55; Si -2.54 -2.07 0.37; Si 1.00 3.14 -0.35; O -1.38 -0.45 3.02; O -1.72 1.29 -2.65; Si -3.50 0.50 -0.22"}, "cell 3": {"charge_correction_in_that_eV": 0.92, "film's_bonds_changed": {"broken": {"Si–C": 3}, "made": {"Si–O": 1}}, "neighbours_Å": "C 1.78, C 2.07, Si 2.32, Si 2.37", "guest's_Bader_charge_e": -0.45, "cell's_moment_μB": 1.0, "guest's_Hirshfeld_moment_μB": 0.58, "highest_filled_level": {"over_the_film's_valence_edge_eV": -0.7, "share_on_the_guest": 0.3}, "lowest_empty_level": {"over_the_film's_valence_edge_eV": 0.38, "share_on_the_guest": 0.52}}}}, "+3": {"mean_from_its_crystal_eV": {"r²SCAN": 8.48, "r²SCAN+rVV10": 8.48, "PBEsol": 8.29}, "mean_from_the_free_atom_eV": {"r²SCAN": 1.37, "r²SCAN+rVV10": 0.9, "PBEsol": -0.09, "HSE06": 1.64, "DD-PBE0": 1.95}, "r²SCAN_lowest_sites": {"cell 1": {"from_its_crystal_eV": 8.72, "charge_correction_in_that_eV": 2.39, "film's_bonds_changed": {"broken": {"Si–C": 3, "Si–O": 1}, "made": {"Si–O": 1}}, "neighbours_Å": "C 1.67, O 2.35, Si 2.43, Si 2.45", "guest's_Bader_charge_e": -0.26, "cell's_moment_μB": 0, "lowest_empty_level": {"over_the_film's_valence_edge_eV": 0.13, "share_on_the_guest": 0.37}, "atoms_within_3.6_Å_of_the_guest_xyz": "C 0.66 -0.22 -1.52; O 0.22 -1.89 1.38; Si -2.06 -0.64 -1.13; Si -0.18 2.27 -0.89; O -2.97 0.29 -0.12; O 1.21 -0.06 2.77; O 2.69 1.29 1.00; O -2.26 -2.15 -0.61; Si 1.65 -2.63 0.91; Si 2.64 -0.01 1.95; Si 0.20 -1.34 3.00; O 0.97 2.45 -1.98; O 2.74 -1.45 1.15; O -2.00 2.37 1.33; O 0.11 3.35 0.30; C -1.96 2.46 -1.45; Si 0.95 -1.22 -3.12; Si -2.94 1.92 0.05; O 1.53 -3.12 -0.60; O -0.02 -2.39 -2.60; O -1.32 -0.89 3.16"}, "cell 2": {"from_its_crystal_eV": 8.84, "charge_correction_in_that_eV": 2.53, "film's_bonds_changed": {"broken": {"Si–C": 3}, "made": {"Si–O": 2}}, "neighbours_Å": "C 1.93, C 2.07, C 2.09, Si 2.21", "guest's_Bader_charge_e": -0.04, "cell's_moment_μB": 0, "lowest_empty_level": {"over_the_film's_valence_edge_eV": -0.49, "share_on_the_guest": 0.34}, "atoms_within_3.6_Å_of_the_guest_xyz": "C -1.79 -0.49 -0.53; C 0.19 1.91 0.79; C 1.22 -1.65 -0.38; Si -0.03 -0.57 2.13; O -0.03 -0.75 -2.78; Si -1.56 -0.29 -2.45; Si 0.73 -2.07 -2.18; O 1.36 0.22 2.80; O 3.10 0.55 -0.24; Si 0.71 -2.97 0.90; Si 3.00 -1.07 -0.18; Si -1.74 2.53 0.92; Si -2.44 -2.06 0.39; O 0.84 -2.00 2.41; Si 1.00 1.91 2.53; O -1.29 -0.42 3.04; Si 1.13 3.11 -0.40; O 1.85 2.30 -1.59; O -1.60 1.34 -2.67; Si -3.46 0.53 -0.25; C -1.06 -3.32 0.71"}, "cell 3": {"charge_correction_in_that_eV": 2.35, "film's_bonds_changed": {"broken": {"Si–C": 3}, "made": {"Si–O": 1}}, "neighbours_Å": "C 1.85, C 2.03, Si 2.44, O 2.47, Si 2.50", "guest's_Bader_charge_e": -0.19, "cell's_moment_μB": 0, "highest_filled_level": {"over_the_film's_valence_edge_eV": -1.69, "share_on_the_guest": 0.47}, "lowest_empty_level": {"over_the_film's_valence_edge_eV": -0.04, "share_on_the_guest": 0.34}}}}}, "doubts": ["Some of these results are doubtful; see the notes after them."], "notes_on_the_results": {"doubts": ["At charge −1 in cell 3, the film ends 0.73 eV lower in r²SCAN once the guest is taken out again, and that gain isn't counted.", "At charge −1, the cells' sites rank quite differently in PBEsol than in r²SCAN, so the mean there is probably too high, and its levels unsure.", "At charge 0 in cell 3, a site that was lower only by the film's own settling was passed over.", "At charge 0, the cells' sites rank quite differently in DD-PBE0 than in r²SCAN, so the mean there is probably too high, and its levels unsure."]}, "run_times": ["the guest's starting places, by geometry alone, 3 runs: 12 s each on 4 vCPUs (Intel Xeon).", "relaxations with a learned potential, and not DFT, 30 runs (117 atoms): 4 to 25 s each on one shared H100.", "relaxations at each charge, in r²SCAN at the searches' cutoff, in our DFT code, 3 runs (117 atoms): 233 to 251 s each on one H100.", "single points in r²SCAN, then r²SCAN+rVV10, then PBEsol, with the search for lower states, in our DFT code, 18 runs (116 to 117 atoms): 46 to 269 s each on 8 vCPUs (AMD EPYC, AMD EPYC 9755).", "single points in HSE06, then DD-PBE0, with the search for lower states, in our DFT code, 3 runs (116 atoms): 15 to 24 s each on one H200.", "relaxations of the film with the guest taken out, in r²SCAN at the searches' cutoff, in our DFT code, 5 runs (116 atoms): 92 to 482 s each on 4 vCPUs (AMD EPYC 9755).", "single points in r²SCAN, with the search for lower states, in our DFT code, 4 runs (116 atoms): 46 to 220 s each on 8 vCPUs (AMD EPYC 9755).", "single points in HSE06, then DD-PBE0, with the search for lower states, in our DFT code, 10 runs (117 atoms): 25 to 42 s each on one H100.", "relaxations at each charge, in r²SCAN at the searches' cutoff, in our DFT code, 2 runs (117 atoms): 1,083 to 1,290 s each on 4 vCPUs (AMD EPYC 9755).", "single points in HSE06, then DD-PBE0, with the search for lower states, in our DFT code, 5 runs (117 atoms): 819 to 1,856 s each on 16 vCPUs (AMD EPYC 9755, Intel Xeon Platinum 8488C).", "the free atom in r²SCAN, in our DFT code (1 atoms): 272 s on 8 vCPUs (AMD EPYC).", "the free atom in r²SCAN+rVV10, in our DFT code (1 atoms): 353 s on 8 vCPUs (AMD EPYC).", "the free atom in PBEsol, in our DFT code (1 atoms): 389 s on 8 vCPUs (AMD EPYC).", "the free atom in HSE06, in our DFT code (1 atoms): 138 s on 8 vCPUs (AMD EPYC).", "the free atom in DD-PBE0, in our DFT code (1 atoms): 127 s on 8 vCPUs (AMD EPYC).", "the guest's own crystal, relaxed in r²SCAN, in our DFT code (1 atoms): 13 s on 8 vCPUs (AMD EPYC).", "the guest's own crystal, relaxed in r²SCAN+rVV10, in our DFT code (1 atoms): 15 s on 8 vCPUs (AMD EPYC).", "the guest's own crystal, relaxed in PBEsol, in our DFT code (1 atoms): 10 s on 8 vCPUs (AMD EPYC)."]}